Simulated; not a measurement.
{"formula": "Ba2SrCaPt", "space_group": "P4/mmm", "property": "Bader charges", "method": {"name": "r²SCAN, with Bader's analysis of the density", "program": "our DFT code", "known_error": "In our tests on over 100 crystals, our DFT code's and VASP's mean charges of an element differed by 0.01 e in the median, and by about 0.3 e at most, in perchlorates, where our DFT code's match a calculation with all the electrons."}, "notes": ["A Bader charge is not an oxidation state: in a salt it's usually smaller, and in an alloy it also counts how the atoms share the space.", "Our own script averages the atoms' charges, and gives any maximum of the density on a bond between two like atoms of a non-metal or metalloid to those atoms.", "Electrons between the atoms, as in an electride, count as an atom's unless the density has a maximum there.", "The values leave out spin–orbit coupling."], "structure": {"cell": {"a": 6.242, "c": 6.084}, "sites": [["Ba", "2e", 0, 0.5, 0.5], ["Sr", "1a", 0, 0, 0], ["Ca", "1c", 0.5, 0.5, 0], ["Pt", "1b", 0, 0, 0.5]], "relaxed_in": "r²SCAN", "starting_structure": "a calculated one from the Alexandria database"}, "values": {"mean_charges_e": {"Ba": 0.95, "Sr": 1.06, "Ca": -1.02, "Pt": -1.94}, "mean_basin_volumes_Å3": {"Ba": 38.7, "Sr": 31.5, "Ca": 82.3, "Pt": 45.9}}, "ground_state": {"method": "r²SCAN", "program": "our DFT code", "energy_above_hull_meV_per_atom": 67, "magnetic_order": "none"}, "run_times": {"this_property": ["Our DFT code, r²SCAN single point with Bader charges (5 atoms, 360 k-points): 21 s on 4 vCPUs (Intel Xeon)."]}}